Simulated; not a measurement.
{"material": "TiN(001) on C(110) (diamond structure)", "family": "metal films on covalent crystals", "design": {"metal": "TiN(001)", "substrate": "diamond(110)"}, "interface": "TiN(001) on C(110) (diamond structure)", "metal_structure": "rock salt", "model": "A clean film on a clean face, at 0 K. It is strained to a common cell with at least six of its atoms to a layer, and never to a smaller one or a multiple of that, even where the two lattices match, so it usually meets the face at many different sites. The work of adhesion is the work to part them, or twice the metal's surface energy if that is less. The contact angle follows from it by the Young–Dupré equation.", "method": "r²SCAN+rVV10 with PAW at 450 eV, in the DFT code. The learned potential PET-MAD searched for the face's reconstruction and the film's placing, and DFT relaxed the lowest that it found, with the ceramic's lower half held and the film's outer layers rigid. There is no dipole correction. Each material's crystal and surface energy, and an insulator's band edges, were calculated once beforehand, and aren't among this design's timed runs.", "check_against_measurements": {"summary": "This method failed its check. The work of adhesion was compared with published wetting, mostly read at second hand. Nearly all is of liquid drops, whose works were divided by 0.78, the median ratio of the liquids' measured tensions to the calculated surface energies. On 27 pairs, changes were 0.65 J/m² off, where 0.45 was allowed and predicting none gives 0.61, and the values were 0.7 J/m² too high on average, perhaps because the measured faces were oxidised. Changes of metal on one crystal were 0.44 off, against 0.70, and changes of crystal 0.92, against 0.36. The angle was not scored, and the height and the barrier are unchecked. Only six of the listed crystals were compared, and no film of Sb, Bi or a compound.", "properties": {}}, "warnings": ["The film is perfectly ordered, and none of its elements is let gather at a face. Its contact angle is only formal."], "work_of_adhesion_J_per_m2": 2.85, "work_to_part_J_per_m2": 2.85, "work_to_part_before_sides_relax_J_per_m2": 6.21, "work_to_part_by_PET_MAD_J_per_m2": 1.91, "given_back_as_sides_relax_J_per_m2": {"film": 2.5, "ceramic": 0.86}, "contact_angle_degrees": 53, "metal_surface_energy_J_per_m2": 1.78, "ceramic_surface_energy_mean_of_both_faces_J_per_m2": 5.98, "first_layer_above_highest_ceramic_atom_angstrom": 2.14, "first_layer_to_nearest_ceramic_atom": {"N–C": {"least_angstrom": 2.55, "mean_angstrom": 2.64, "film_atoms": 6, "film_atoms_near_the_least": 6, "near_means_within_angstrom": 0.35}, "Ti–C": {"least_angstrom": 2.1, "mean_angstrom": 2.19, "film_atoms": 6, "film_atoms_near_the_least": 6, "near_means_within_angstrom": 0.35}}, "in_the_top_angstrom_of_a_cell_of_the_bare_face": "4 C", "area_angstrom2": 53.7, "film_principal_strains": [0.0314, -0.0276], "angle_as_laid_between_film_shortest_in_plane_bond_and_face_shortest_repeat_degrees": 11.4, "k_mesh": [4, 3, 1], "electron_barrier_with_HSE06_edges_eV": 4.2, "ceramic_HSE06_gap_on_its_mesh_eV": 5.34, "barrier_range_over_the_middle_atoms_eV": 0.4, "barrier_definition": "The bulk's HSE06 conduction edge, lined up on the electrostatic potential at the slab's middle atoms, less the slab's r²SCAN+rVV10 Fermi level. The range is the span of those atoms' line-ups. That span is between single sites of a thin, relaxed slab, and isn't the mean's error. In 173 test designs the innermost atoms alone moved the mean by at most about 0.25 eV.", "bulk_HSE06_and_r2SCAN_edges_seconds_on_16_CPUs": 7, "structure_relaxed_by_PET_MAD": {"cell_angstrom": [[5.032, 3.558, 0.0], [-5.032, 7.116, 0.0], [0.0, 0.0, 26.991]], "elements": ["C", "C", "C", "C", "C", "C", "C", "C", "C", "C", "C", "C", "C", "C", "C", "C", "C", "C", "C", "C", "C", "C", "C", "C", "C", "C", "C", "C", "C", "C", "C", "C", "C", "C", "C", "C", "C", "C", "C", "C", "C", "C", "C", "C", "C", "C", "C", "C", "C", "C", "C", "C", "C", "C", "C", "C", "C", "C", "C", "C", "C", "C", "C", "C", "C", "C", "C", "C", "C", "C", "C", "C", "C", "C", "C", "C", "C", "C", "C", "C", "C", "C", "C", "C", "Ti", "Ti", "Ti", "Ti", "Ti", "Ti", "N", "N", "N", "N", "N", "N", "Ti", "Ti", "Ti", "Ti", "Ti", "Ti", "N", "N", "N", "N", "N", "N", "Ti", "Ti", "Ti", "Ti", "Ti", "Ti", "N", "N", "N", "N", "N", "N", "Ti", "Ti", "Ti", "Ti", "Ti", "Ti", "N", "N", "N", "N", "N", "N"], "positions_angstrom": [[3.774, 2.775, 5.503], [-1.258, 2.775, 5.503], [-1.258, 6.333, 5.503], [1.258, 2.775, 5.503], [1.258, 6.333, 5.503], [-3.774, 6.333, 5.503], [-2.516, 7.011, 5.5], [2.516, 3.453, 5.5], [2.516, 7.011, 5.5], [0.0, 10.569, 5.5], [0.0, 3.453, 5.5], [0.0, 7.011, 5.5], [0.0, 0.923, 6.558], [0.0, 4.481, 6.558], [0.0, 8.039, 6.558], [-2.516, 8.039, 6.558], [2.516, 4.481, 6.558], [-2.516, 4.481, 6.558], [-1.258, 8.861, 6.558], [3.774, 5.303, 6.558], [-1.258, 5.303, 6.558], [1.258, 1.745, 6.558], [1.258, 5.303, 6.558], [1.258, 8.861, 6.558], [3.774, 2.672, 7.852], [-1.258, 2.672, 7.852], [-1.258, 6.23, 7.852], [1.258, 2.672, 7.852], [1.258, 6.23, 7.852], [-3.774, 6.23, 7.852], [-2.516, 7.113, 7.852], [2.516, 3.555, 7.852], [2.516, 7.113, 7.852], [0.0, 10.671, 7.852], [0.0, 3.555, 7.852], [0.0, 7.113, 7.852], [-0.0, 0.89, 9.108], [-0.0, 4.448, 9.108], [0.0, 8.006, 9.108], [-2.516, 8.006, 9.108], [2.516, 4.448, 9.108], [-2.516, 4.448, 9.108], [1.258, 1.779, 9.108], [1.258, 5.337, 9.108], [-3.774, 5.337, 9.108], [-1.258, 8.895, 9.108], [-1.258, 1.779, 9.108], [-1.258, 5.337, 9.108], [3.771, 2.67, 10.363], [-1.257, 2.672, 10.37], [-1.256, 6.226, 10.372], [1.259, 2.668, 10.379], [1.258, 6.225, 10.372], [-3.776, 6.23, 10.369], [-2.518, 7.114, 10.373], [2.514, 3.558, 10.367], [2.517, 7.118, 10.365], [-0.0, 10.678, 10.37], [0.001, 3.557, 10.378], [0.001, 7.111, 10.37], [0.002, 0.915, 11.636], [0.002, 4.447, 11.655], [0.004, 8.009, 11.629], [-2.526, 8.001, 11.65], [2.515, 4.476, 11.638], [-2.516, 4.495, 11.638], [1.259, 1.774, 11.658], [1.252, 5.317, 11.64], [1.252, 8.896, 11.632], [-1.259, 8.839, 11.637], [3.772, 5.325, 11.635], [-1.245, 5.331, 11.649], [3.778, 2.79, 12.669], [-1.293, 2.736, 12.837], [-1.232, 6.277, 12.841], [1.271, 2.689, 12.92], [1.276, 6.282, 12.856], [-3.794, 6.214, 12.886], [-2.527, 7.06, 12.868], [2.556, 3.475, 12.796], [2.507, 7.012, 12.717], [-0.02, 10.617, 12.845], [-0.001, 3.543, 12.924], [0.009, 7.132, 12.891], [-1.052, 10.906, 14.78], [0.752, 8.555, 14.801], [-2.596, 13.289, 14.805], [1.477, 12.571, 15.025], [3.338, 10.355, 14.798], [-0.052, 15.132, 14.999], [1.125, 10.627, 15.278], [2.833, 8.258, 15.167], [-0.494, 12.961, 15.239], [-1.366, 8.854, 15.15], [0.341, 6.462, 15.29], [-3.094, 11.224, 15.209], [-0.549, 12.97, 17.245], [1.149, 10.596, 17.248], [2.82, 8.248, 17.207], [-3.03, 11.22, 17.244], [-1.353, 8.841, 17.223], [0.315, 6.48, 17.258], [-0.955, 10.907, 17.238], [0.734, 8.544, 17.23], [-2.617, 13.29, 17.235], [1.574, 12.692, 17.222], [3.252, 10.323, 17.245], [-0.111, 15.059, 17.22], [-0.945, 10.912, 19.378], [0.732, 8.54, 19.378], [-2.622, 13.284, 19.378], [1.571, 12.691, 19.378], [3.248, 10.319, 19.378], [-0.106, 15.063, 19.378], [1.152, 10.615, 19.378], [2.829, 8.243, 19.378], [-0.526, 12.987, 19.378], [-1.364, 8.836, 19.378], [0.313, 6.464, 19.378], [-3.042, 11.208, 19.378], [-0.526, 12.987, 21.491], [1.152, 10.615, 21.491], [2.829, 8.243, 21.491], [-3.042, 11.208, 21.491], [-1.364, 8.836, 21.491], [0.313, 6.464, 21.491], [-0.945, 10.912, 21.491], [0.732, 8.54, 21.491], [-2.622, 13.284, 21.491], [1.571, 12.691, 21.491], [3.248, 10.319, 21.491], [-0.106, 15.063, 21.491]]}, "structure_relaxed_by_DFT": {"cell_angstrom": [[5.032, 3.558, 0.0], [-5.032, 7.116, 0.0], [0.0, 0.0, 26.991]], "elements": ["C", "C", "C", "C", "C", "C", "C", "C", "C", "C", "C", "C", "C", "C", "C", "C", "C", "C", "C", "C", "C", "C", "C", "C", "C", "C", "C", "C", "C", "C", "C", "C", "C", "C", "C", "C", "C", "C", "C", "C", "C", "C", "C", "C", "C", "C", "C", "C", "C", "C", "C", "C", "C", "C", "C", "C", "C", "C", "C", "C", "C", "C", "C", "C", "C", "C", "C", "C", "C", "C", "C", "C", "C", "C", "C", "C", "C", "C", "C", "C", "C", "C", "C", "C", "Ti", "Ti", "Ti", "Ti", "Ti", "Ti", "N", "N", "N", "N", "N", "N", "Ti", "Ti", "Ti", "Ti", "Ti", "Ti", "N", "N", "N", "N", "N", "N", "Ti", "Ti", "Ti", "Ti", "Ti", "Ti", "N", "N", "N", "N", "N", "N", "Ti", "Ti", "Ti", "Ti", "Ti", "Ti", "N", "N", "N", "N", "N", "N"], "positions_angstrom": [[3.774, 2.775, 5.503], [-1.258, 2.775, 5.503], [-1.258, 6.333, 5.503], [1.258, 2.775, 5.503], [1.258, 6.333, 5.503], [-3.774, 6.333, 5.503], [-2.516, 7.011, 5.5], [2.516, 3.453, 5.5], [2.516, 7.011, 5.5], [0.0, 10.569, 5.5], [0.0, 3.453, 5.5], [0.0, 7.011, 5.5], [0.0, 0.923, 6.558], [0.0, 4.481, 6.558], [0.0, 8.039, 6.558], [-2.516, 8.039, 6.558], [2.516, 4.481, 6.558], [-2.516, 4.481, 6.558], [-1.258, 8.861, 6.558], [3.774, 5.303, 6.558], [-1.258, 5.303, 6.558], [1.258, 1.745, 6.558], [1.258, 5.303, 6.558], [1.258, 8.861, 6.558], [3.774, 2.672, 7.852], [-1.258, 2.672, 7.852], [-1.258, 6.23, 7.852], [1.258, 2.672, 7.852], [1.258, 6.23, 7.852], [-3.774, 6.23, 7.852], [-2.516, 7.113, 7.852], [2.516, 3.555, 7.852], [2.516, 7.113, 7.852], [0.0, 10.671, 7.852], [0.0, 3.555, 7.852], [0.0, 7.113, 7.852], [0.0, 0.89, 9.108], [0.0, 4.448, 9.108], [0.0, 8.006, 9.108], [-2.516, 8.006, 9.108], [2.516, 4.448, 9.108], [-2.516, 4.448, 9.108], [1.258, 1.779, 9.108], [1.258, 5.337, 9.108], [-3.774, 5.337, 9.108], [-1.258, 8.895, 9.108], [-1.258, 1.779, 9.108], [-1.258, 5.337, 9.108], [3.77, 2.672, 10.362], [-1.258, 2.674, 10.37], [-1.255, 6.228, 10.371], [1.256, 2.667, 10.374], [1.259, 6.226, 10.372], [-3.774, 6.23, 10.363], [-2.519, 7.111, 10.368], [2.514, 3.555, 10.369], [2.519, 7.116, 10.368], [-0.001, 10.676, 10.37], [0.001, 3.558, 10.371], [0.002, 7.111, 10.364], [0.001, 0.912, 11.639], [-0.001, 4.451, 11.64], [0.01, 8.004, 11.617], [-2.526, 7.988, 11.65], [2.516, 4.478, 11.642], [-2.516, 4.499, 11.646], [1.258, 1.768, 11.648], [1.251, 5.316, 11.643], [1.253, 8.898, 11.617], [-1.259, 8.826, 11.636], [3.772, 5.322, 11.641], [-1.246, 5.344, 11.654], [3.772, 2.771, 12.655], [-1.292, 2.737, 12.815], [-1.215, 6.272, 12.866], [1.267, 2.691, 12.873], [1.267, 6.275, 12.843], [-3.797, 6.199, 12.87], [-2.54, 7.067, 12.866], [2.554, 3.474, 12.784], [2.504, 7.026, 12.726], [-0.022, 10.61, 12.834], [-0.008, 3.542, 12.874], [0.026, 7.152, 12.866], [-1.027, 10.95, 14.771], [0.699, 8.534, 14.682], [-2.626, 13.289, 14.822], [1.509, 12.615, 14.868], [3.243, 10.337, 14.816], [-0.081, 15.184, 14.789], [1.121, 10.643, 15.293], [2.797, 8.256, 15.201], [-0.487, 12.966, 15.251], [-1.363, 8.875, 15.186], [0.292, 6.488, 15.31], [-3.131, 11.246, 15.237], [-0.546, 12.996, 17.192], [1.127, 10.612, 17.199], [2.795, 8.24, 17.165], [-3.072, 11.23, 17.196], [-1.373, 8.872, 17.187], [0.285, 6.496, 17.219], [-0.978, 10.926, 17.244], [0.71, 8.556, 17.261], [-2.64, 13.301, 17.238], [1.557, 12.712, 17.249], [3.224, 10.336, 17.25], [-0.141, 15.072, 17.25], [-0.97, 10.926, 19.387], [0.707, 8.554, 19.387], [-2.648, 13.298, 19.387], [1.546, 12.705, 19.387], [3.223, 10.333, 19.387], [-0.132, 15.077, 19.387], [1.126, 10.63, 19.387], [2.803, 8.258, 19.387], [-0.551, 13.002, 19.387], [-1.39, 8.85, 19.387], [0.288, 6.478, 19.387], [-3.067, 11.223, 19.387], [-0.551, 13.002, 21.5], [1.126, 10.63, 21.5], [2.803, 8.258, 21.5], [-3.067, 11.222, 21.5], [-1.39, 8.85, 21.5], [0.288, 6.478, 21.5], [-0.97, 10.926, 21.5], [0.707, 8.554, 21.5], [-2.648, 13.298, 21.5], [1.546, 12.705, 21.5], [3.223, 10.333, 21.5], [-0.132, 15.077, 21.5]]}, "run_times": ["search of a film's placings with PET-MAD (132 atoms): 112 s on 16 vCPUs (AMD EPYC).", "r²SCAN+rVV10 relaxation of a slab, 5 runs (48 to 132 atoms): 31 to 634 s each on 16 vCPUs (AMD EPYC, Intel Xeon).", "r²SCAN+rVV10 levels of a slab (132 atoms): 42 s on 16 vCPUs (AMD EPYC)."]}